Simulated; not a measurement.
{"film": "amorphous In₂O₃", "defect": "none", "method": "Plane-wave PAW DFT in VASP 6.6.1, with the potentials In_d, Ga_d_GW, Zn, O and H, at 450 eV, in a periodic amorphous cell of about 72 metal atoms, made self-consistent at the one k-point (¼, ¼, ¼). Each run begins with a rough one in PBEsol, which in a charged cell gives a BRMIX warning, as it starts from neutral atoms. Every run is a single point at a structure that r²SCAN relaxed in our DFT code, in a cell that a learned potential had quenched. r²SCAN and LAK are meta-GGAs, and HSE06 is a screened hybrid. A quadrupole coupling, as NMR sees it, is C_Q = eQV_zz/h, where V_zz is the largest principal value in size of the electric field gradient at the nucleus, with the atoms at rest and no spin. η is that tensor's asymmetry, from 0 to 1, and near 1 the sign of C_Q means little. Q is 2.85783 for ²H, −25.58 for ¹⁷O, 772 for ¹¹⁵In, 107 for ⁷¹Ga and 122 for ⁶⁷Zn, in mb (Pyykkö, Mol. Phys. 116, 1328, 2018), the last good to 8%. The cores are frozen, so their polarisation is left out. Semicore r²SCAN frees the s and p shells under the metals' d shells, with their _sv_GW potentials at 520 eV. In, Ga and Zn count as bonded to O within 2.65, 2.35 and 2.5 Å, and to H within 2.45, 2.2 and 2.25, and H to O within 1.3.", "film's_making": "The film is modelled by 7 cubic, periodic and stoichiometric cells of 180 atoms, with no surface and no hydrogen of their own. A learned potential cooled each from a melt, at 30 K/ps from 1,900 to 700 K, at no pressure. Most compositions were cooled more slowly, but those like this one then tend to crystallise. 5 more of this film's cells were dropped for beginning to crystallise. r²SCAN relaxed the cells to zero pressure, though a cube keeps a shear stress of about 1 GPa, and aged them: it put a vacancy (neutral, and +2) or a proton at each O, or a hydride beside each metal atom, relaxed, undid that and relaxed again, and kept any form that was over 0.04 eV lower with no O–O or metal–metal bond. A wider search can still find lower ones. A sputtered or ALD film isn't made so, and its structure may differ.", "known_errors": "Against PySCF's r²SCAN with all electrons in 11 small molecules, the gradients at In, Ga and Zn were on average 10 to 12% too small with the usual potentials, and 2 to 4% with semicore ones, which free the next s and p shells. With either they were about 4% too small at O, and 3% too large at H. In four cells of amorphous InGaZnO₄, semicore potentials raised In's by 10%, Ga's by 9% and Zn's by 4%. No value here is corrected for that. In five defects' cells with the usual potentials, a cutoff of 600 eV or four k-points moved an element's in r²SCAN by under 1% on average. No larger cell was tried, and no second code has repeated a film.", "lab_check": "Against seven measured couplings of Zn, Ga and O in crystalline oxides and hydroxides, r²SCAN's median miss was 20%, which misses our bar of 15%, LAK's 20% and HSE06's 18%. r²SCAN's were 20 to 26% too small at three Ga, 43% at the one Zn, and up to 17% too large at three O. With semicore potentials, which we tried afterwards, its median miss was 18%. We found none at In or H, or in a film.", "series": "Quadrupole couplings: perfect cells of amorphous In₂O₃", "cell": {"name": "cell 3", "atoms": "In72 O108", "side_Å": 13.46, "film's_density_g/cm³": 6.77}, "¹¹⁵In": {"columns": "the atom (and its neighbours), its shortest and longest bonds in Å, C_Q in MHz in r²SCAN, LAK, HSE06 and semicore r²SCAN, and η in r²SCAN", "rows": ["0 (5 O) 2.08 2.24 118 120 128 147 0.17", "1 (5 O) 2.06 2.21 -227 -226 -239 -237 0.38", "2 (6 O) 2.11 2.31 203 201 213 214 0.33", "3 (5 O) 2.05 2.18 122 121 127 148 0.96", "4 (6 O) 2.06 2.31 279 274 292 305 0.63", "5 (5 O) 1.99 2.34 -327 -326 -345 -342 0.68", "6 (5 O) 2.02 2.29 307 303 323 340 0.80", "7 (6 O) 2.05 2.34 221 220 230 233 0.15", "8 (6 O) 2.10 2.28 -140 -137 -149 140 0.86", "9 (6 O) 2.09 2.31 141 140 148 155 0.79", "10 (6 O) 2.07 2.27 -147 -146 -157 -150 0.83", "11 (5 O) 2.07 2.24 314 310 332 346 0.23", "12 (5 O) 2.05 2.20 -185 -183 -195 -203 0.56", "13 (5 O) 2.09 2.17 128 127 134 139 0.81", "14 (4 O) 2.04 2.12 186 184 195 207 0.69", "15 (6 O) 2.10 2.34 152 151 158 161 0.77", "16 (6 O) 2.09 2.29 -268 -267 -285 -295 0.50", "17 (6 O) 2.09 2.25 210 208 222 242 0.98", "18 (6 O) 2.03 2.39 -313 -310 -331 -339 0.52", "19 (6 O) 2.08 2.38 -122 -120 -129 -136 0.56", "20 (5 O) 2.08 2.35 -205 -203 -216 -218 0.43", "21 (5 O) 2.09 2.16 -187 -184 -199 214 0.95", "22 (6 O) 2.11 2.37 -210 -208 -222 -220 0.81", "23 (5 O) 2.06 2.23 320 317 336 353 0.68", "24 (6 O) 2.08 2.33 -242 -241 -257 -253 0.90", "25 (6 O) 2.06 2.34 204 201 215 212 0.52", "26 (6 O) 2.11 2.31 -130 -129 -137 -129 0.35", "27 (6 O) 2.11 2.30 -163 -161 -174 -167 0.94", "28 (5 O) 2.05 2.23 119 118 127 130 0.37", "29 (5 O) 2.02 2.16 -89 -88 -94 92 0.74", "30 (6 O) 2.13 2.29 165 161 173 169 0.86", "31 (6 O) 2.10 2.30 -212 -210 -222 -226 0.45", "32 (5 O) 2.01 2.26 -242 -242 -254 -243 0.50", "33 (6 O) 2.10 2.40 -215 -213 -227 -224 0.40", "34 (5 O) 2.08 2.23 -147 -145 -156 -161 0.68", "35 (6 O) 2.11 2.24 104 103 110 114 0.27", "36 (5 O) 2.06 2.20 147 146 153 163 0.95", "37 (6 O) 2.12 2.44 199 196 210 219 0.26", "38 (6 O) 2.05 2.54 299 297 315 319 0.65", "39 (5 O) 2.10 2.18 -129 -126 -134 -140 0.83", "40 (5 O) 2.03 2.29 201 199 215 218 0.64", "41 (6 O) 2.06 2.51 259 257 272 273 0.59", "42 (5 O) 2.09 2.17 122 121 128 147 0.57", "43 (5 O) 2.09 2.19 137 136 144 152 0.40", "44 (6 O) 2.13 2.42 135 134 140 140 0.62", "45 (6 O) 2.06 2.57 -280 -278 -297 -323 0.55", "46 (5 O) 2.06 2.25 299 294 316 334 0.80", "47 (5 O) 2.06 2.22 328 323 345 363 0.43", "48 (6 O) 2.14 2.28 118 117 124 139 0.74", "49 (5 O) 2.07 2.30 -230 -229 -243 -249 0.94", "50 (4 O) 2.04 2.14 -207 -206 -218 -236 0.61", "51 (6 O) 2.11 2.37 120 120 125 127 0.56", "52 (5 O) 2.08 2.31 -228 -225 -239 -243 0.06", "53 (5 O) 2.04 2.36 85 84 90 102 0.62", "54 (5 O) 2.06 2.22 -211 -209 -225 -245 0.26", "55 (6 O) 2.12 2.34 188 185 198 205 0.58", "56 (6 O) 2.12 2.32 -146 -144 -154 -158 0.97", "57 (5 O) 2.05 2.30 -255 -252 -268 -276 0.39", "58 (5 O) 2.06 2.27 -168 -166 -178 -182 0.53", "59 (5 O) 2.06 2.47 -223 -221 -239 -252 0.94", "60 (5 O) 2.05 2.27 -236 -235 -249 -253 0.81", "61 (6 O) 2.11 2.31 196 193 -205 214 0.99", "62 (4 O) 2.03 2.14 -306 -302 -325 -333 0.46", "63 (6 O) 2.06 2.32 -277 -277 -291 -285 0.41", "64 (5 O) 2.08 2.24 97 95 103 105 0.82", "65 (6 O) 2.10 2.59 -259 -257 -273 -273 0.67", "66 (6 O) 2.06 2.38 274 272 286 297 0.67", "67 (5 O) 2.06 2.32 -184 -183 -195 -191 0.60", "68 (5 O) 2.08 2.44 -159 -157 -170 -180 0.25", "69 (6 O) 2.04 2.34 -237 -235 -250 -248 0.58", "70 (6 O) 2.07 2.30 -131 -130 -137 -139 0.60", "71 (6 O) 2.19 2.26 -86 -84 -90 -88 0.63"], "mean_size_of_C_Q_MHz": {"all": {"r²SCAN": 197, "LAK": 196, "HSE06": 208, "semicore r²SCAN": 214}, "the 3 with 4 O": {"r²SCAN": 233, "LAK": 231, "HSE06": 246, "semicore r²SCAN": 259}, "the 33 with 5 O": {"r²SCAN": 196, "LAK": 194, "HSE06": 207, "semicore r²SCAN": 215}, "the 36 with 6 O": {"r²SCAN": 196, "LAK": 194, "HSE06": 206, "semicore r²SCAN": 209}}}, "¹⁷O": {"columns": "the atom (and its neighbours), its shortest and longest bonds in Å, C_Q in MHz in r²SCAN, LAK, HSE06 and semicore r²SCAN, and η in r²SCAN", "rows": ["72 (In4) 2.15 2.24 -3.02 -2.91 -3.10 -2.98 0.32", "73 (In4) 2.06 2.57 3.31 3.03 3.55 3.31 0.50", "74 (In4) 2.11 2.28 1.89 1.76 1.99 1.89 0.89", "75 (In4) 2.15 2.24 -2.14 -2.09 -2.15 -2.12 0.55", "76 (In4) 2.10 2.27 2.24 2.09 2.38 2.22 0.79", "77 (In4) 2.06 2.37 3.15 2.93 3.34 3.14 0.96", "78 (In3) 2.12 2.26 1.69 -1.55 1.92 1.70 0.97", "79 (In4) 2.10 2.23 2.49 2.41 2.56 2.48 0.44", "80 (In4) 2.12 2.24 2.50 2.30 2.67 2.50 0.44", "81 (In3) 2.12 2.17 4.07 3.74 4.32 4.06 0.43", "82 (In4) 2.09 2.31 2.97 2.85 3.04 2.96 0.76", "83 (In3) 2.04 2.08 5.66 5.25 5.93 5.64 0.46", "84 (In3) 2.09 2.15 4.89 4.45 5.21 4.89 0.60", "85 (In4) 2.11 2.34 -1.82 -1.72 -1.92 -1.81 0.51", "86 (In4) 2.10 2.32 2.03 1.90 2.12 2.04 0.14", "87 (In4) 2.06 2.27 2.34 2.14 2.53 2.33 0.66", "88 (In4) 2.06 2.32 -1.47 -1.36 -1.54 -1.46 0.56", "89 (In3) 2.04 2.14 5.06 4.67 5.34 5.05 0.59", "90 (In4) 2.18 2.31 -1.86 -1.79 -1.92 -1.87 0.60", "91 (In4) 2.10 2.33 2.56 2.36 2.74 2.54 0.69", "92 (In4) 2.16 2.34 2.33 2.15 2.45 2.30 0.72", "93 (In4) 2.14 2.23 1.60 1.54 1.70 1.59 0.92", "94 (In4) 2.12 2.30 -1.76 -1.64 -1.88 -1.75 0.89", "95 (In3) 2.04 2.06 4.89 4.43 5.22 4.89 0.36", "96 (In4) 2.13 2.29 -2.09 -1.96 -2.20 -2.08 0.27", "97 (In4) 2.14 2.29 -1.94 -1.81 -2.05 -1.93 0.21", "98 (In3) 2.08 2.22 5.42 5.11 5.66 5.41 0.47", "99 (In4) 2.12 2.22 -2.50 -2.38 -2.62 -2.48 0.05", "100 (In3) 2.09 2.17 4.96 4.59 5.25 4.94 0.68", "101 (In4) 2.09 2.23 -1.69 -1.59 -1.75 -1.67 0.52", "102 (In4) 2.10 2.37 -2.97 -2.75 -3.21 -2.95 0.73", "103 (In4) 2.11 2.30 2.19 1.99 2.37 2.18 0.51", "104 (In4) 2.05 2.29 -1.89 -1.67 -2.03 -1.88 0.35", "105 (In3) 1.99 2.11 5.04 4.61 5.33 5.04 0.45", "106 (In4) 2.15 2.34 1.77 1.69 1.83 1.74 0.75", "107 (In4) 2.12 2.22 2.01 1.91 2.09 1.99 0.69", "108 (In4) 2.09 2.33 -1.57 -1.50 -1.60 -1.55 0.49", "109 (In3) 2.08 2.30 5.84 5.41 6.23 5.86 0.93", "110 (In4) 2.14 2.24 -1.67 -1.58 -1.74 -1.67 0.61", "111 (In3) 2.03 2.09 5.88 5.38 6.21 5.87 0.45", "112 (In4) 2.08 2.54 3.26 3.13 3.39 3.24 0.27", "113 (In3) 2.09 2.12 4.08 3.82 4.32 4.06 0.58", "114 (In3) 2.07 2.14 1.33 1.14 1.48 1.31 0.71", "115 (In3) 2.06 2.17 2.56 2.30 2.76 2.56 0.70", "116 (In3) 2.05 2.19 4.82 4.47 5.09 4.82 0.10", "117 (In4) 2.10 2.32 -2.50 -2.36 -2.62 -2.48 0.36", "118 (In4) 2.11 2.36 -2.06 -1.89 -2.21 -2.04 0.73", "119 (In4) 2.10 2.31 1.52 1.33 1.61 1.51 0.58", "120 (In4) 2.08 2.27 -2.16 -2.04 -2.27 -2.14 0.51", "121 (In4) 2.14 2.32 -1.99 -1.84 -2.16 -1.98 0.64", "122 (In4) 2.10 2.38 2.27 2.25 -2.37 2.27 0.99", "123 (In3) 2.03 2.11 5.58 5.15 5.81 5.54 0.22", "124 (In4) 2.12 2.47 -2.39 -2.27 -2.52 -2.37 0.71", "125 (In3) 2.06 2.12 3.61 3.35 3.84 3.61 0.34", "126 (In3) 2.11 2.13 2.54 2.39 2.62 2.54 0.76", "127 (In3) 2.08 2.20 5.64 5.26 5.95 5.63 0.48", "128 (In4) 2.11 2.29 2.86 2.69 2.93 2.83 0.95", "129 (In3) 2.07 2.11 4.19 3.70 4.54 4.16 0.33", "130 (In3) 2.12 2.16 2.73 2.46 2.90 2.72 0.43", "131 (In3) 2.06 2.16 -5.02 -4.78 -5.24 -4.98 0.87", "132 (In4) 2.09 2.35 -3.68 -3.42 -3.89 -3.66 0.55", "133 (In3) 2.06 2.10 4.04 3.67 4.34 4.03 0.20", "134 (In5) 2.25 2.44 2.70 2.57 2.83 2.69 0.55", "135 (In3) 2.09 2.24 -4.52 -4.26 -4.75 -4.49 0.93", "136 (In4) 2.08 2.21 -1.64 -1.53 -1.74 -1.62 0.88", "137 (In3) 2.10 2.16 3.99 3.71 4.19 4.00 0.54", "138 (In3) 2.08 2.19 4.24 3.94 4.48 4.23 0.32", "139 (In4) 2.15 2.27 -1.73 -1.64 -1.81 -1.70 0.66", "140 (In4) 2.11 2.30 2.28 2.08 2.43 2.27 0.23", "141 (In4) 2.06 2.34 2.75 2.64 2.83 2.74 0.56", "142 (In4) 2.14 2.25 1.87 1.79 1.92 1.86 0.54", "143 (In4) 2.12 2.40 -2.52 -2.34 -2.69 -2.51 0.55", "144 (In4) 2.10 2.51 3.16 2.87 3.36 3.14 0.21", "145 (In4) 2.20 2.30 3.47 3.24 3.72 3.48 0.31", "146 (In4) 2.17 2.38 2.30 2.20 2.39 2.29 0.74", "147 (In4) 2.14 2.28 1.90 1.78 -2.01 1.89 0.93", "148 (In3) 2.04 2.07 4.53 4.21 4.80 4.51 0.55", "149 (In3) 2.01 2.09 4.79 4.46 5.06 4.77 0.24", "150 (In4) 2.14 2.28 -3.05 -2.96 -3.14 -3.02 0.55", "151 (In3) 2.02 2.19 5.12 4.63 5.44 5.10 0.52", "152 (In3) 2.05 2.16 5.60 5.21 5.89 5.59 0.23", "153 (In4) 2.10 2.22 1.93 1.86 1.99 1.92 0.13", "154 (In4) 2.05 2.31 2.37 2.27 2.50 2.35 0.74", "155 (In4) 2.08 2.59 -3.22 -2.99 -3.44 -3.19 0.72", "156 (In4) 2.14 2.31 5.52 5.23 5.80 5.52 0.29", "157 (In4) 2.16 2.25 -2.54 -2.40 -2.69 -2.54 0.60", "158 (In3) 2.05 2.07 3.60 3.18 3.90 3.60 0.29", "159 (In4) 2.14 2.30 -2.36 -2.28 -2.47 -2.36 0.23", "160 (In4) 2.14 2.23 -1.77 -1.62 -1.88 -1.77 0.85", "161 (In4) 2.18 2.34 1.99 1.80 2.14 1.97 0.43", "162 (In4) 2.12 2.34 2.28 2.15 2.38 2.28 0.56", "163 (In4) 2.10 2.39 2.77 2.58 2.93 2.76 0.29", "164 (In4) 2.08 2.26 1.64 1.49 1.76 1.63 0.85", "165 (In3) 2.09 2.21 6.44 6.05 6.71 6.42 0.36", "166 (In3) 2.06 2.18 2.90 2.62 3.14 2.89 0.60", "167 (In3) 2.02 2.09 5.14 4.70 5.47 5.13 0.32", "168 (In4) 2.07 2.21 2.78 -2.57 2.99 2.75 0.97", "169 (In3) 2.05 2.14 3.36 3.05 3.60 3.36 0.08", "170 (In4) 2.14 2.26 -2.18 -2.07 -2.32 -2.16 0.77", "171 (In3) 2.05 2.11 5.04 4.55 5.39 5.04 0.62", "172 (In4) 2.12 2.19 1.62 1.50 1.69 1.60 0.60", "173 (In3) 2.07 2.22 3.98 3.71 4.19 3.98 0.59", "174 (In4) 2.09 2.31 -3.82 -3.58 -4.00 -3.78 0.92", "175 (In4) 2.16 2.44 2.87 2.58 3.08 2.87 0.65", "176 (In3) 2.06 2.23 1.87 1.70 2.04 1.86 0.92", "177 (In4) 2.12 2.42 -2.17 2.05 -2.33 -2.16 0.97", "178 (In3) 2.08 2.12 4.87 4.49 5.12 4.85 0.53", "179 (In3) 2.03 2.15 3.63 3.30 3.90 3.62 0.46"], "mean_size_of_C_Q_MHz": {"all": {"r²SCAN": 3.1, "LAK": 2.88, "HSE06": 3.28, "semicore r²SCAN": 3.09}, "the 40 with 3 metals": {"r²SCAN": 4.33, "LAK": 3.99, "HSE06": 4.59, "semicore r²SCAN": 4.32}, "the 67 with 4 metals": {"r²SCAN": 2.37, "LAK": 2.23, "HSE06": 2.5, "semicore r²SCAN": 2.36}}}, "run_times": ["r²SCAN ground state, with core levels and field gradients, in VASP (180 atoms): 461 s on 16 vCPUs (Intel Xeon).", "LAK ground state, with core levels and field gradients, in VASP (180 atoms): 860 s on 16 vCPUs (Intel Xeon).", "HSE06 ground state, with core levels and field gradients, in VASP (180 atoms): 1,590 s on 16 vCPUs (AMD EPYC).", "semicore r²SCAN ground state, with core levels and field gradients, in VASP (180 atoms): 1,216 s on 16 vCPUs (AMD EPYC)."]}